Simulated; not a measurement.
{"formula": "CaPdCu2Ga4", "space_group": "R-3m", "property": "electric field gradients and quadrupole couplings", "method": {"name": "r²SCAN", "program": "our DFT code", "known_error": "In our tests on 74 crystals, 83 quadrupole couplings of various elements lay typically 10% from the measured ones, and within 25% four times in five, though small ones can be far off."}, "notes": ["The gradients are for atoms at rest. Vzz is the tensor's principal value of largest size. A coupling is the size of eQVzz/h, for the isotope's tabulated quadrupole moment Q (Stone, IAEA, INDC(NDS)-0833, 2021). A site's number counts its element's sites in the structure's order.", "The gradient at Pd is what is left of large parts that cancel. In our repeats of gradients over 0.3 × 10²¹ V/m² that passed our other checks, our DFT code's and VASP's sizes differed by over a quarter at 3 of 36 sites of Pd and 12 of 55 of Pt."], "caution": "Some of these results are doubtful; see the notes after them.", "structure": {"cell": {"a": 4.143, "c": 27.628}, "sites": [["Ca", "3a", 0, 0, 0], ["Pd", "3b", 0, 0, 0.5], ["Cu", "6c", 0, 0, 0.2322], ["Ga", "6c", 0, 0, 0.126], ["Ga", "6c", 0, 0, 0.4039]], "relaxed_in": "r²SCAN", "starting_structure": "a calculated one from the Alexandria database"}, "values": {"sites": {"Ca": {"Vzz_1e21_V_per_m2": -0.2, "asymmetry": 0.0, "isotope": "43Ca", "quadrupole_coupling_size_MHz": 0.2, "highest_NQR_line_MHz": 0.043}, "Pd": {"Vzz_1e21_V_per_m2": -2.82, "asymmetry": 0.0, "isotope": "105Pd", "quadrupole_coupling_size_MHz": 45.0, "highest_NQR_line_MHz": 13.5}, "Cu": {"Vzz_1e21_V_per_m2": 0.22, "asymmetry": 0.0, "Vzz_axis": "along c", "isotope": "63Cu", "quadrupole_coupling_size_MHz": 1.18, "highest_NQR_line_MHz": 0.592}, "Ga1": {"Vzz_1e21_V_per_m2": 6.55, "asymmetry": 0.0, "isotope": "69Ga", "quadrupole_coupling_size_MHz": 27.1, "highest_NQR_line_MHz": 13.5}, "Ga2": {"Vzz_1e21_V_per_m2": -2.79, "asymmetry": 0.0, "isotope": "69Ga", "quadrupole_coupling_size_MHz": 11.5, "highest_NQR_line_MHz": 5.76}}}, "ground_state": {"method": "r²SCAN", "program": "our DFT code", "energy_above_hull_meV_per_atom": 100, "magnetic_order": "none"}, "notes_on_the_results": {"notes": ["At Cu, a coarser mesh of k-points changes the gradient by 17%.", "By Löwdin's projections, Cu's d orbitals hold 9.71 electrons, and dxy + dx²−y² − (dxz + dyz)/2 − dz² is −0.06, with z along the axis of Vzz. These counts move charge from anions to cations, so they compare only between sites with like neighbours, and to about 0.03 electron. A positive imbalance makes Vzz more positive, but uneven p orbitals, which aren't counted, often outweigh it.", "At Ca, Pd, Ga1 and Ga2, a coarser mesh of k-points may change the gradient by up to a quarter, or by 0.04 × 10²¹ V/m² where it is small."]}, "run_times": {"this_property": ["Our DFT code, r²SCAN single point with electric field gradients (8 atoms, 3,267 k-points): 22 s on 16 vCPUs (Intel Xeon).", "Our DFT code, r²SCAN single point with electric field gradients (8 atoms, 1,350 k-points): 39 s on 4 vCPUs (Intel Xeon).", "Our DFT code, r²SCAN single point (8 atoms, 722 k-points): 19 s on 4 vCPUs (AMD EPYC).", "Together these used 9.7 vCPU-minutes."]}}